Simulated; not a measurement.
{"formula": "Sc2Pd3", "space_group": "Cmcm", "property": "Bader charges", "method": {"name": "r²SCAN, with Bader's analysis of the density", "program": "our DFT code", "known_error": "In our tests on over 100 crystals, our DFT code's and VASP's mean charges of an element differed by 0.01 e in the median, and by about 0.3 e at most, in perchlorates, where our DFT code's match a calculation with all the electrons."}, "notes": ["Sites are numbered by element in the order of the structure's list, and are given only where an element's atoms differ by 0.05 e or more.", "A Bader charge is not an oxidation state: in a salt it's usually smaller, and in an alloy it also counts how the atoms share the space.", "Our own script averages the atoms' charges, and gives any maximum of the density on a bond between two like atoms of a non-metal or metalloid to those atoms.", "Electrons between the atoms, as in an electride, count as an atom's unless the density has a maximum there."], "values": {"mean_charges_e": {"Sc": 1.61, "Pd": -1.07}, "charges_of_unlike_sites_e": {"Pd1": -1.42, "Pd2": -0.9}, "mean_basin_volumes_Å3": {"Sc": 10.5, "Pd": 21.5}}, "structure": {"cell": {"a": 15.012, "b": 4.8, "c": 4.752}, "sites": [["Sc", "8g", 0.1086, 0.2352, 0.25], ["Pd", "4c", 0, 0.7325, 0.25], ["Pd", "8g", 0.1972, 0.7169, 0.25]], "relaxed_in": "r²SCAN", "starting_structure": "a calculated one from the Alexandria database"}, "ground_state": {"method": "r²SCAN", "program": "our DFT code", "energy_above_hull_meV_per_atom": 32, "magnetic_order": "none"}, "run_times": {"this_property": ["Our DFT code, r²SCAN single point with Bader charges (10 atoms, 512 k-points): 35 s on 4 vCPUs (AMD EPYC)."]}}